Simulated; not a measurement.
{"what": "The passage of one Al atom through monolayer h-BN with a single B vacancy.", "series": ["Metals through monolayer h-BN with a single B vacancy (the metal changes)", "Al through monolayer h-BN with a single B vacancy, under biaxial tension (the strain changes)", "Al through openings in monolayer h-BN (the opening changes)"], "method": "Plane-wave PAW DFT in our DFT code, with a smooth cutoff about 510 eV, Gaussian smearing of 0.01 eV, a dipole correction and a search for lower electronic states at each minimum and top. Structures, and every value that names no other method, are from r²SCAN+rVV10 on Γ alone, at its own lattice constant. The values of HSE06+rVV10, rev-vdW-DF2, RPBE are single points at those structures, and not their own minima or saddles. HSE06's rVV10 has our DFT code's own fitted damping. RPBE has no dispersion. The periodic cell is neutral, with one guest, and the sheet free-standing, with no substrate, metal film or field. Energies are static, with no zero-point or thermal terms, and with collinear spin and no spin–orbit coupling.", "search": "The learned potential PET-MAD-S 1.6 proposed the structures: it dropped the atom on up to ten spots of each face (or of one, where they're alike) and put it at 16 random places in the sheet, all within 2.3 Å of the defect's middle, and relaxed 3 ways through, of which 1 had its minima relaxed in DFT. The minima and tops given here were then relaxed in r²SCAN+rVV10, with every atom free and the cell fixed, the tops by a climbing elastic band. The atom was also dropped into the widest channel in r²SCAN+rVV10 itself. The path is the lowest over all those hops, which may be joined through copies by symmetry. Hops that looked far lower than the highest weren't climbed. No path was tried on which the atom stays behind in place of one of the sheet's, so a lower route may exist.", "lab_check": "The barriers are unchecked, as we found no measured one for a metal's passage through a known opening. Against related measurements, mostly on supported sheets or bulk crystals, r²SCAN+rVV10 missed two of our marks. Taking a top under the free atom's energy plus 0.3 eV as passable, it gave 4 of 5 reported outcomes (3 of them inferred with DFT's help), but not the only one that was blocked, Au at bilayer silica. For K on graphene it gave a binding 46% (0.46 eV) stronger, and a height just over 7% lower, than those on graphite, against marks of 25% and 7%. It met our marks on 6 bond lengths in graphene's holes (1.2% off on average; 4 are EXAFS fits of N-doped carbon powders) and on adatoms' sites and magnetism (5 of 6 right, but not Co's site).", "known_errors": "The search can miss a lower path or minimum. A second one, with other random starts and twice the effort, moved 5 of 58 random cases' barriers by over 0.1 eV: one down by 0.4 eV (53%), and four up by 8 to 14%. Another learned potential led DFT to a barrier over 0.1 eV lower in 2 of 27 (by 4 to 5%), and to such a deeper minimum in 1 of 28 (by 7% of its binding). Cells about twice as large moved 10 barriers by 0.05 eV on average (1.5% of their mean, but 45% of the smallest), and their binding energies by up to 7%, though the cases that depend most on the k-mesh weren't among them. In 4 cases VASP, on the same structures, differed by up to 0.02 eV in the barrier (at most 8%) and up to 0.13 eV in the binding energy (29% of that one).", "definitions": "A minimum counts if the guest has pulled none of the sheet's atoms from its place and lies within 3.1 Å of the defect's axis, or else only where no other was found. A landing is the lowest such one that an atom dropped from that side relaxed into, which can lie within the sheet, or at which the proposed paths stopped at over 0.5 Å from the middle on that side, if the way from there has the same top. A barrier is the path's top over that landing, so it leaves out the energy to get away again afterwards. The binding energy is the free atom's and the empty sheet's, less that of the deepest minimum that counts, which needn't lie on the path. A height is over the sheet's middle plane, as that lies about the atom. The solid metal is fcc Al.", "empty_sheet": {"cell": "N36B35", "unstrained_lattice_constant_A": 2.499, "faces_are_alike": true, "widest_straight_channel_radius_to_the_nuclei_A": 1.56, "buckling_A": 0.51, "cell_moment_muB": {"r²SCAN+rVV10": 1.0, "HSE06+rVV10": 1.0, "rev-vdW-DF2": 1.0, "RPBE": 1.0}, "highest_filled_and_lowest_empty_level_from_the_upper_vacuum_eV": {"r²SCAN+rVV10": [-6.07, -4.8], "HSE06+rVV10": [-6.62, -4.47]}, "about": "This is the lowest form that was found from starts near the plain cut. One whose atoms have hopped to other sites could be lower.", "largest_move_as_the_opening_relaxed_A": 0.3}, "free_atom_moment_muB": {"r²SCAN+rVV10": 1.0, "HSE06+rVV10": 1.0, "rev-vdW-DF2": 1.0, "RPBE": 1.0}, "outcome": "In r²SCAN+rVV10 the opening holds the atom 10.8 eV more tightly than the perfect sheet does, so getting away costs more than passing.", "energies": {"barrier_from_above_eV": {"r²SCAN+rVV10": 0.33, "HSE06+rVV10": 0.28, "rev-vdW-DF2": 0.43, "RPBE": 0.55}, "binding_energy_eV": {"r²SCAN+rVV10": 11.13, "HSE06+rVV10": 11.38, "rev-vdW-DF2": 10.78, "RPBE": 10.17}, "top_over_the_free_atom_eV": {"r²SCAN+rVV10": -10.79, "HSE06+rVV10": -11.11, "rev-vdW-DF2": -10.35, "RPBE": -9.62}, "deepest_minimum_over_the_solid_metal_eV": {"r²SCAN+rVV10": -7.39}, "top_over_the_solid_metal_eV": {"r²SCAN+rVV10": -7.06}, "deepest_minimum_over_an_adatom_on_the_perfect_sheet_eV": {"r²SCAN+rVV10": -10.83, "HSE06+rVV10": -11.06, "rev-vdW-DF2": -10.46, "RPBE": -10.21}, "top_over_an_adatom_on_the_perfect_sheet_eV": {"r²SCAN+rVV10": -10.49, "HSE06+rVV10": -10.78, "rev-vdW-DF2": -10.03, "RPBE": -9.66}}, "agreement": {"barrier_from_above": "The 4 functionals span 0.27 eV (82% of r²SCAN+rVV10's value), and agree on the sign.", "binding_energy": "The 4 functionals span 1.21 eV (11% of r²SCAN+rVV10's value), and agree on the sign.", "top_over_the_free_atom": "The 4 functionals span 1.49 eV (14% of r²SCAN+rVV10's value), and agree on the sign."}, "rates": {"about": "log₁₀ of the passages a second of an atom at the upper landing, by Arrhenius's law with an assumed, and not calculated, attempt frequency of 10¹³ per second. It leaves out getting away on the far side, and the atom's leaving by easier ways.", "at_100_C": {"r²SCAN+rVV10": 8.5, "HSE06+rVV10": 9.2, "rev-vdW-DF2": 7.2, "RPBE": 5.6, "spread_in_decades": 3.6}, "at_400_C": {"r²SCAN+rVV10": 10.5, "HSE06+rVV10": 10.9, "rev-vdW-DF2": 9.8, "RPBE": 8.9, "spread_in_decades": 2.0}}, "landing_from_above": {"height_A": 0.63, "nearest_neighbours_A": {"N": [1.73, 1.73, 1.73]}, "guest_hirshfeld_moment_muB": 0.0, "guest_bader_charge_e": 2.47, "largest_move_of_a_sheet_atom_A": 1.06, "cell_moment_muB": {"r²SCAN+rVV10": 0.0, "HSE06+rVV10": 0.0, "rev-vdW-DF2": 0.0, "RPBE": 0.0}, "highest_filled_and_lowest_empty_level_from_the_upper_vacuum_eV": {"r²SCAN+rVV10": [-5.85, -1.34], "HSE06+rVV10": [-6.4, -1.39]}}, "top_of_the_path": {"height_A": 0.0, "nearest_neighbours_A": {"N": [1.7, 1.71, 1.71]}, "guest_hirshfeld_moment_muB": 0.0, "guest_bader_charge_e": 2.48, "largest_move_of_a_sheet_atom_A": 0.35, "cell_moment_muB": {"r²SCAN+rVV10": 0.0, "HSE06+rVV10": 0.0, "rev-vdW-DF2": 0.0, "RPBE": 0.0}, "highest_filled_and_lowest_empty_level_from_the_upper_vacuum_eV": {"r²SCAN+rVV10": [-6.01, -0.98], "HSE06+rVV10": [-6.56, -1.14]}, "energy_of_bending_the_sheet_alone_eV": 0.66}, "path": {"about": "From above to below, in r²SCAN+rVV10. Energies count from the landing from above, and the images' include the smearing's entropy.", "steps": [{"minimum_eV": 0.0, "height_A": 0.63, "nearest_neighbours_A": {"N": [1.73, 1.73, 1.73]}}, {"hop": "climbed", "top_eV": 0.33, "images_height_A": [0.63, 0.46, 0.0, -0.49, -0.63], "images_eV": [0.0, 0.17, 0.33, 0.17, 0.0], "images_cell_moment_muB": [0, 0, 0, 0, 0]}, {"minimum_eV": 0.0, "height_A": -0.63, "nearest_neighbours_A": {"N": [1.73, 1.73, 1.73]}}], "crosses_this_far_from_the_axis_A": 0.1}, "structures": {"about": "Cartesian positions in Å, from r²SCAN+rVV10, of the guest and of 24 of the sheet's atoms about its way.", "cell": [[14.996, 0.0, 0.0], [-7.498, 12.987, 0.0], [0.0, 0.0, 14.0]], "empty": ["N 1.34 -0.78 0.00", "B -1.26 2.16 0.10", "N 0.02 1.59 0.26", "N -1.25 3.62 0.09", "B 1.22 -2.18 0.00", "N 2.50 -2.89 0.01", "B 2.50 0.03 0.00", "N 3.75 -0.72 -0.01", "B 1.28 2.18 0.10", "N 2.52 1.46 0.01", "B 0.00 4.34 0.08", "N 1.26 3.63 0.08", "B 3.74 -2.16 0.00", "B 3.76 2.18 0.00", "N -3.76 -0.73 -0.09", "B -3.75 -2.17 -0.08", "N -2.51 -2.91 -0.08", "B -2.50 0.01 -0.10", "N -1.37 -0.81 -0.26", "B -3.75 2.16 0.00", "N -2.50 1.44 0.00", "B 0.00 -4.35 0.00", "B -1.25 -2.20 -0.10", "N -0.01 -2.91 -0.02"], "landing_from_above": ["Al 0.00 0.00 1.12", "N 1.47 -0.85 0.82", "B -1.27 2.25 0.43", "N 0.00 1.70 0.81", "N -1.26 3.64 0.08", "B 1.31 -2.22 0.45", "N 2.52 -2.92 0.10", "B 2.58 -0.03 0.45", "N 3.79 -0.73 0.10", "B 1.27 2.25 0.44", "N 2.51 1.45 0.39", "B 0.00 4.35 0.00", "N 1.26 3.64 0.08", "B 3.77 -2.17 0.02", "B 3.74 2.16 0.10", "N -3.79 -0.73 0.06", "B -3.76 -2.17 -0.03", "N -2.52 -2.92 0.06", "B -2.58 -0.03 0.42", "N -1.47 -0.85 0.80", "B -3.75 2.16 0.10", "N -2.51 1.45 0.37", "B 0.00 -4.32 0.10", "B -1.31 -2.22 0.43", "N 0.00 -2.90 0.38"], "top_of_the_path": ["Al -0.05 0.03 0.00", "N 1.42 -0.82 0.00", "B -1.28 2.24 0.26", "N -0.03 1.63 0.59", "N -1.27 3.66 0.17", "B 1.31 -2.22 -0.19", "N 2.54 -2.93 -0.14", "B 2.57 -0.02 0.18", "N 3.81 -0.74 0.14", "B 1.26 2.23 0.44", "N 2.50 1.44 0.34", "B 0.00 4.36 0.21", "N 1.26 3.66 0.31", "B 3.78 -2.18 0.00", "B 3.75 2.16 0.26", "N -3.81 -0.73 -0.17", "B -3.77 -2.18 -0.21", "N -2.53 -2.92 -0.31", "B -2.58 -0.01 -0.26", "N -1.43 -0.79 -0.59", "B -3.75 2.17 0.00", "N -2.50 1.44 0.00", "B 0.00 -4.33 -0.26", "B -1.30 -2.20 -0.44", "N 0.00 -2.88 -0.34"]}, "run_times": ["relaxation with r²SCAN+rVV10 in our DFT code (2 atoms): 4 s on 8 vCPUs (AMD EPYC).", "starting structures, relaxed by the learned potential PET-MAD-S 1.6 (71 atoms): 75 s on 4 vCPUs (AMD EPYC).", "r²SCAN+rVV10 relaxations in our DFT code, with searches for lower electronic states, 17 runs (71 to 72 atoms): 69 to 225 s each on 16 vCPUs (AMD EPYC, Intel Xeon).", "a search for resting places and paths, by the learned potential PET-MAD-S 1.6 (72 atoms): 368 s on 8 vCPUs (AMD EPYC).", "r²SCAN+rVV10 climbing elastic band in our DFT code, with a search for lower electronic states at its top, 2 runs (72 atoms): 158 to 185 s each on 16 vCPUs (AMD EPYC).", "single points in our DFT code, with searches for lower electronic states, by r²SCAN+rVV10, rev-vdW-DF2, RPBE, 4 runs (1 to 72 atoms): 65 to 500 s each on 16 vCPUs (AMD EPYC).", "HSE06+rVV10 single point in our DFT code, started from r²SCAN+rVV10's, with searches for lower electronic states, 4 runs (1 to 72 atoms): 20 to 45 s each on one H200.", "single points in our DFT code, with searches for lower electronic states, by r²SCAN+rVV10 (71 atoms): 79 s on 16 vCPUs (AMD EPYC).", "r²SCAN+rVV10 relaxation of the solid metal in our DFT code (1 atoms): 8 s on 8 vCPUs (AMD EPYC)."]}